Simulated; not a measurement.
{"formula": "SrLaAsS", "space_group": "R3m", "property": "band gap under pressure", "method": {"name": "r²SCAN+rVV10, from cells of slightly less and more volume with the shape and atoms relaxed, at 0 K", "program": "dft", "known_error": "In our tests of r²SCAN on nine mostly stiff crystals without moments, the gap's dE/d ln V was on average 1.0 eV from the measured one and its dE/dP 7 meV per GPa, though a soft crystal's error per GPa can be many times that."}, "caution": "The crystal's structure or ground state is in some doubt; see the notes after the results.", "structure": {"cell": {"a": 4.339, "c": 21.114}, "sites": [["Sr", "3a", 0, 0, 0], ["La", "3a", 0, 0, 0.4989], ["As", "3a", 0, 0, 0.7552], ["S", "3a", 0, 0, 0.2475]], "relaxed_in": "r²SCAN+rVV10", "starting_structure": "a calculated one from the Alexandria database"}, "values": {"gap_slope_with_pressure_meV_per_GPa": -43.2, "gap_slope_with_log_volume_eV": 2.54, "least_direct_gap_slope_with_log_volume_eV": 2.52, "hydrostatic_bulk_modulus_GPa": 58.8}, "ground_state": {"method": "r²SCAN+rVV10", "program": "dft", "energy_above_hull_meV_per_atom": 75, "band_gap_eV": 0.98, "magnetic_order": "none"}, "notes_on_the_results": {"notes": ["With 2% less and more volume (steps of 0.02 in ln V), and the shape and atoms relaxed, the pressure changes by +1.23 and −1.13 GPa, which is a bulk modulus of 58.8 GPa. Each 1% of volume changes a by 0.31% and c by 0.37%.", "The r²SCAN+rVV10 gap changes by −52 meV when squeezed and by +49 meV when stretched, so dE/d ln V is 2.54 eV and dE/dP is −43.2 meV per GPa.", "The least direct gap changes by −52 meV when squeezed and by +49 meV when stretched, so its dE/d ln V is 2.52 eV and its dE/dP is −42.8 meV per GPa.", "The remaining notes are on the crystal's structure and ground state.", "At its size, the gap in r²SCAN+rVV10 is typically 20 to 40% too narrow, by our tests, and can be under half the real one."]}, "run_times": {"this_property": ["r²SCAN+rVV10 relaxation in a fixed cell, 5 runs (4 atoms, 392 k-points): from 12 s (1 step) to 19 s (4 steps) on 4 vCPUs, summing to 77 s.", "r²SCAN+rVV10 single point with band energies, 3 runs (4 atoms, bands at 39 k-points): from 8 s (108 k-points) to 9 s (196 k-points) on 4 vCPUs (AMD EPYC), summing to 26 s.", "Together these used 6.9 vCPU-minutes."]}}